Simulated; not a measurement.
{"formula": "LaFe4As12", "space_group": "Im-3", "property": "phonon spectrum", "method": {"name": "harmonic phonons by finite displacements in r²SCAN", "program": "Our DFT code for the forces and phonopy 4.13 for the interpolation, with our own scripts for the force constants and sums", "known_error": "In our tests of r²SCAN, 11 of 136 crystals with a measured structure had an imaginary mode, and in 7 crystals whose lowest mode was at 20i to 73i cm⁻¹, VASP's lay within 9 cm⁻¹ of it."}, "notes": ["The force constants are from frozen waves at 3 distinct wavevectors, on a superlattice that is at least 14 Å across.", "The electrons are smeared by 0.15 eV, which weakens any anomaly that comes from the Fermi surface.", "The zone's boundary is listed only where a wave doubles the cell.", "The k-points can move a metal's low modes far: in our tests a denser mesh raised one by half in one metal, and made a large imaginary one real in another.", "The spectrum is that of this magnetic state, and weak moments that the real metal lacks could hide an instability.", "The dispersion's lines are in the reciprocal axes of the conventional cell, and run from Γ up to the wave that doubles the primitive cell. A point with * is interpolated, which is least sure for the lowest branches, and can make a real mode imaginary.", "A negative frequency is an imaginary one."], "caution": "Some of these results are doubtful; see the notes after them.", "values": {"has_imaginary_modes": true, "most_imaginary_frequency_cm-1": -117, "most_imaginary_at": "H", "highest_frequency_cm-1": 304, "optical_frequencies_at_gamma_cm-1": [87, 87, 87, 138, 138, 138, 149, 149, 149, 152, 152, 152, 162, 171, 171, 171, 185, 185, 188, 188, 201, 201, 201, 202, 202, 202, 210, 210, 210, 211, 214, 214, 214, 217, 217, 222, 269, 278, 278, 278, 290, 290, 290, 295, 295, 304, 304, 304], "frequencies_at_zone_boundary_cm-1": {"H": [-117, 72, 72, 72, 106, 106, 106, 123, 123, 123, 127, 127, 127, 132, 132, 132, 181, 181, 181, 187, 187, 192, 194, 194, 194, 195, 195, 195, 202, 202, 205, 205, 205, 215, 217, 217, 223, 223, 223, 271, 271, 271, 286, 286, 286, 301, 301, 301, 304, 304, 304], "N": [68, 75, 84, 97, 104, 113, 117, 131, 133, 136, 139, 142, 149, 151, 152, 160, 163, 164, 169, 174, 175, 178, 183, 193, 196, 203, 203, 204, 205, 209, 210, 211, 212, 220, 220, 222, 229, 231, 232, 272, 273, 276, 280, 281, 284, 289, 289, 291, 295, 297, 299]}, "dispersion_cm-1": {"(ζ, 0, 0)": {"ζ = 0": [0, 0, 0, 87, 87, 87, 138, 138, 138, 149, 149, 149, 152, 152, 152, 162, 171, 171, 171, 185, 185, 188, 188, 201, 201, 201, 202, 202, 202, 210, 210, 210, 211, 214, 214, 214, 217, 217, 222, 269, 278, 278, 278, 290, 290, 290, 295, 295, 304, 304, 304], "ζ = 1/2*": [58, 58, 78, 85, 93, 115, 124, 131, 132, 132, 135, 140, 146, 149, 154, 154, 158, 170, 172, 175, 177, 182, 188, 193, 195, 198, 198, 204, 204, 206, 210, 213, 214, 216, 217, 217, 222, 230, 231, 272, 274, 275, 283, 284, 287, 292, 293, 298, 298, 298, 300], "ζ = 1": [-117, 72, 72, 72, 106, 106, 106, 123, 123, 123, 127, 127, 127, 132, 132, 132, 181, 181, 181, 187, 187, 192, 194, 194, 194, 195, 195, 195, 202, 202, 205, 205, 205, 215, 217, 217, 223, 223, 223, 271, 271, 271, 286, 286, 286, 301, 301, 301, 304, 304, 304]}, "(ζ, ζ, 0)": {"ζ = 0": [0, 0, 0, 87, 87, 87, 138, 138, 138, 149, 149, 149, 152, 152, 152, 162, 171, 171, 171, 185, 185, 188, 188, 201, 201, 201, 202, 202, 202, 210, 210, 210, 211, 214, 214, 214, 217, 217, 222, 269, 278, 278, 278, 290, 290, 290, 295, 295, 304, 304, 304], "ζ = 1/4*": [45, 52, 65, 87, 92, 96, 131, 132, 135, 139, 144, 148, 149, 152, 154, 164, 166, 170, 175, 180, 184, 185, 189, 192, 192, 193, 200, 201, 207, 207, 211, 214, 214, 216, 217, 218, 227, 227, 229, 272, 277, 277, 278, 285, 286, 288, 293, 295, 298, 300, 301], "ζ = 1/2": [68, 75, 84, 97, 104, 113, 117, 131, 133, 136, 139, 142, 149, 151, 152, 160, 163, 164, 169, 174, 175, 178, 183, 193, 196, 203, 203, 204, 205, 209, 210, 211, 212, 220, 220, 222, 229, 231, 232, 272, 273, 276, 280, 281, 284, 289, 289, 291, 295, 297, 299]}, "(ζ, ζ, ζ)": {"ζ = 0": [0, 0, 0, 87, 87, 87, 138, 138, 138, 149, 149, 149, 152, 152, 152, 162, 171, 171, 171, 185, 185, 188, 188, 201, 201, 201, 202, 202, 202, 210, 210, 210, 211, 214, 214, 214, 217, 217, 222, 269, 278, 278, 278, 290, 290, 290, 295, 295, 304, 304, 304], "ζ = 1/2*": [82, 82, 82, 112, 112, 119, 119, 119, 137, 137, 137, 148, 154, 154, 154, 155, 155, 155, 174, 174, 174, 177, 177, 177, 199, 199, 199, 208, 208, 208, 215, 215, 215, 221, 221, 236, 236, 236, 240, 273, 273, 273, 278, 278, 278, 284, 293, 293, 293, 293, 293], "ζ = 1": [-117, 72, 72, 72, 106, 106, 106, 123, 123, 123, 127, 127, 127, 132, 132, 132, 181, 181, 181, 187, 187, 192, 194, 194, 194, 195, 195, 195, 202, 202, 205, 205, 205, 215, 217, 217, 223, 223, 223, 271, 271, 271, 286, 286, 286, 301, 301, 301, 304, 304, 304]}}, "density_of_states": {"bin_width_cm-1": 20, "percent_of_modes": [0, 0, 1, 4, 3, 4, 9, 10, 10, 11, 16, 8, 0, 7, 15, 1], "percent_imaginary": 0.1}, "mean_frequency_cm-1": null, "zero_point_energy_meV_per_atom": null, "vibrational_entropy_J_per_K_mol_atoms": null, "isochoric_heat_capacity_J_per_K_mol_atoms": null}, "structure": {"cell": {"a": 8.307}, "sites": [["La", "2a", 0, 0, 0], ["Fe", "8c", 0.25, 0.25, 0.25], ["As", "24g", 0, 0.1554, 0.3444]], "relaxed_in": "r²SCAN", "starting_structure": "a calculated one from the Materials Project"}, "ground_state": {"method": "r²SCAN", "program": "our DFT code", "energy_above_hull_meV_per_atom": 0, "magnetic_order": "ferromagnetic"}, "notes_on_the_results": {"notes": ["Those differ slightly, which adds to the error of any difference between the runs, and can by itself fail a check.", "The imaginary modes weren't calculated again with more k-points, although too few can make one where the bands are steep.", "There are imaginary modes at 1 of the 3 wavevectors that were calculated. The lowest calculated mode is 117i cm⁻¹ at H. It has 100% of its kinetic energy on As. As moves furthest. So in r²SCAN the crystal would distort at 0 K, but that functional can invent such a mode in a magnetic metal. In our test it gave a stable ferromagnet (hcp Co) a mode of about 250i cm⁻¹ in two codes, where PBEsol has a real one at 266 cm⁻¹.", "The sums over the modes don't count as values, since they need every mode to be real. With every imaginary mode taken as a real one of the same size, the sums over the zone give a mean frequency of 195 cm⁻¹, a zero-point energy of 36.3 meV per atom, and at 298 K an entropy of 29.2 and a heat capacity of 23.0 J/(K·mol of atoms). The lowest gap in the spectrum runs from 240 to 269 cm⁻¹.", "The forces are those of its calculated ferromagnetic order at 0 K.", "The remaining notes are on the crystal's structure and ground state.", "DFT often gives a metal weak moments that the real one lacks, so this one's may not be real.", "The ground state's Fermi level lies about 0.6 eV below a gap of about 0.5 eV, with 1 hole between them for every 17 atoms."]}, "run_times": {"this_property": ["Our DFT code, r²SCAN single point, 7 runs (17 atoms, 432 k-points, spin-polarised): 28 s to 5.3 min each on 16 vCPUs (AMD EPYC), summing to 29 min.", "Our DFT code, r²SCAN single point, 18 runs (34 atoms, spin-polarised): from 70 min (216 k-points) to 2.2 h (6×6×6 k-mesh) on 16 vCPUs, summing to 28 h.", "phonopy, phonon spectrum and thermal properties from given force constants (17 atoms): 2 s on 4 vCPUs (AMD EPYC).", "phonopy, phonon density of states from given force constants (17 atoms): 2 s on 4 vCPUs (AMD EPYC).", "phonopy, phonon dispersion from given force constants (17 atoms): 2 s on 4 vCPUs (AMD EPYC).", "Together these used 460 vCPU-hours."]}}